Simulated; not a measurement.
{"formula": "CoCO3", "space_group": "R-3c", "property": "magnetic ordering temperature, exchange couplings and magnons", "method": {"name": "r²SCAN+U (U = 2.3 eV on Co) fit to collinear orders' energies, with a classical Monte Carlo", "program": "The DFT code and UppASD 6.0.2", "known_error": "On oxides and fluorides with a U it was mostly too low, and came within a quarter of the measured ordering temperature for 7 of 9 in our first test but only 1 of 11 in a second, where it gave 0.1 to 2 times the measured one, and it was far too high for a ferromagnetic iodide."}, "notes": ["The couplings are from the energies of collinear orders, with the relaxed crystal held. 12 runs were made, in cells of up to 20 atoms. The k-meshes have 50 to 100 points.", "The magnons are from linear spin-wave theory without anisotropy.", "The Curie–Weiss temperature is much rougher than an ordering temperature, and can have the wrong sign where couplings compete.", "A coupling's neighbours are the number of such pairs that an atom of its first site has, on average.", "With the same couplings, quantum spins S would have mean-field and Curie–Weiss temperatures (S + 1)/S times as large as these classical ones.", "With a U the couplings and magnons may still be too strong. Classical spins order too low, which can hide that in the temperature.", "The remaining notes are on the crystal's structure and ground state.", "In our tests on oxides, the gap in r²SCAN with a U missed measured ones by 0.5 eV on average, and was about as often too wide as too narrow.", "r²SCAN+U can choose the wrong magnetic order, or give one to a crystal that really has none."], "values": {"neel_temperature_K": 19, "mean_field_temperature_K": 24, "curie_weiss_temperature_K": -26, "model_keeps_the_order": true, "magnon_bandwidth_meV": 4.3, "fastest_magnon_speed_km_per_s": 1.6, "mean_spins_with_what_they_induce_μB": {"Co": 3.0}, "chief_couplings": [{"pair": "Co–Co", "distance_Å": 3.66, "neighbours": 6, "spins": "opposed", "J_meV": -0.92}, {"pair": "Co–Co", "distance_Å": 4.67, "neighbours": 6, "spins": "parallel", "J_meV": -0.04}, {"pair": "Co–Co", "distance_Å": 5.64, "neighbours": 6, "spins": "parallel", "J_meV": 0.01}, {"pair": "Co–Co", "distance_Å": 5.94, "neighbours": 6, "spins": "opposed", "J_meV": -0.16}, {"pair": "Co–Co", "distance_Å": 7.33, "neighbours": 6, "spins": "parallel", "J_meV": 0.0}]}, "measured": ["The measured magnetic order is antiferromagnetic, canted, with a weak spontaneous moment (quoted by Moskvin, arXiv:1909.08342, 2019).", "A real order can be non-collinear, or repeat over a longer distance than any of the few arrangements that are calculated.", "Measured: Curie-Weiss temperature -52 K.", "Measured: Néel temperature 18 K.", "Measured: Néel temperature 17.6 K."], "structure": {"cell": {"a": 4.673, "c": 14.861}, "sites": [["Co", "6b", 0, 0, 0], ["C", "6a", 0, 0, 0.25], ["O", "18e", 0.275, 0, 0.25]], "relaxed_in": "r²SCAN+U (U = 2.3 eV on Co)", "starting_structure": "a measured one from the Crystallography Open Database"}, "ground_state": {"method": "r²SCAN+U", "program": "dft", "energy_above_hull_meV_per_atom": 0, "magnetic_order": "antiferromagnetic"}, "notes_on_the_results": {"notes": ["They are fitted to E = −Σ J e·e over pairs of unit vectors, so a positive J favours parallel spins. There are 5 couplings, out to 7.3 Å, which take in those of longer bonds. The fit misses the energies by 0.00 meV per spin, where those energies span 6.5 meV per spin.", "All of one atom's couplings add up to: Co +6.23 meV. In such a sum each counts as positive where it favours this order. In the model, parallel spins lie 6.5 meV per spin above this order, with the structure held.", "In the model this order is stable against every small turn, so no spiral, canting or other order lies lower."]}, "run_times": {"this_property": ["r²SCAN+U single point, 10 runs (spin-polarised): from 7 s (10 atoms, 100 k-points) to 32 s (20 atoms, 60 k-points) on 4 vCPUs (AMD EPYC), summing to 3.2 min.", "r²SCAN+U single point, 2 runs (20 atoms, spin-polarised): 23 s (60 k-points) and 24 s (50 k-points) on 16 vCPUs.", "UppASD, classical Heisenberg Monte Carlo temperature scan with the model's ground state and spin waves (2 spins and 30 couplings per cell, supercells of some thousands of spins): 19 s on 16 vCPUs (AMD EPYC).", "Together these used 31 vCPU-minutes."]}}